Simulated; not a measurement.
{"formula": "ZrFe4Sn", "space_group": "F-43m", "property": "Bader charges", "method": {"name": "r²SCAN, with Bader's analysis of the density", "program": "our DFT code", "known_error": "In our tests on over 100 crystals, our DFT code's and VASP's mean charges of an element differed by 0.01 e in the median, and by about 0.3 e at most, in perchlorates, where our DFT code's match a calculation with all the electrons."}, "notes": ["A Bader charge is not an oxidation state: in a salt it's usually smaller, and in an alloy it also counts how the atoms share the space.", "Our own script averages the atoms' charges, and gives any maximum of the density on a bond between two like atoms of a non-metal or metalloid to those atoms.", "Electrons between the atoms, as in an electride, count as an atom's unless the density has a maximum there.", "The values leave out spin–orbit coupling.", "The remaining notes are on the crystal's structure and ground state.", "r²SCAN puts the magnetic metals Cr, Fe and Co too low in energy beside many of their compounds, so one that has been made can seem unstable, most of all where that element is among its competing phases.", "r²SCAN can give a metal moments that are too large, or that the real one lacks, and can choose the wrong order."], "values": {"mean_charges_e": {"Zr": 1.41, "Fe": -0.27, "Sn": -0.33}, "mean_basin_volumes_Å3": {"Zr": 14.2, "Fe": 13.7, "Sn": 20.9}}, "structure": {"cell": {"a": 7.111}, "sites": [["Zr", "4a", 0, 0, 0], ["Fe", "16e", 0.6266, 0.6266, 0.6266], ["Sn", "4c", 0.25, 0.25, 0.25]], "relaxed_in": "r²SCAN", "starting_structure": "a calculated one from the Open Quantum Materials Database"}, "ground_state": {"method": "r²SCAN", "program": "our DFT code", "energy_above_hull_meV_per_atom": 65, "magnetic_order": "ferrimagnetic"}, "run_times": {"this_property": ["Our DFT code, r²SCAN single point with Bader charges (6 atoms, 1,024 k-points, spin-polarised): 37 s on 4 vCPUs (AMD EPYC)."]}}